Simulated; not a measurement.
{"formula": "MgHfCo2", "space_group": "P4/mmm", "property": "orbital make-up of the electronic states", "method": {"name": "r²SCAN, with Löwdin's projections of the states", "program": "our DFT code", "known_error": "In our tests on 61 crystals, our DFT code and VASP agreed within 0.05 eV on a centre and 1 point on a share nine times in ten, but another choice of orbitals often changes a share by 10 to 60% of itself, and typically moves a centre by 0.1 eV, or by 0.3 for an early metal's d and 0.7 for a metal's p."}, "notes": ["Our DFT code projects the states on free atoms' orbitals, made orthogonal by Löwdin's method, and our own script averages over energy, so counts and shares are approximate.", "A shell's centre is the mean energy of the middle 80% of its filled states, over all its element's atoms, and its marks are the means around their 10% and 90% points. Its count includes its share of the bonds, so a formally empty shell has one too.", "Energies are from the Fermi level, and states are counted down to −12 eV, or −17 for Hf 5d. A shell may have gaps between its marks, so its centre is a mean and needn't be a level. Weight in a distant band can pull a mark far out, and the centre too.", "Densities of states are of both spins, and are converged to about 5%, except beside narrow peaks and in dips. Those at the Fermi level are averaged over about 0.1 eV, so beside a steep edge they take in its tail.", "The rest of the states lies in shells that aren't named, such as most elements' outer s, or in no orbital, as between the atoms. Most metals' empty p shells aren't projected on, so their neighbours' counts and shares take in part of that weight.", "These states are calculated without spin–orbit coupling, which would split Hf 5d.", "The remaining notes are on the crystal's structure and ground state.", "r²SCAN puts the magnetic metals Cr, Fe and Co too low in energy beside many of their compounds, so one that has been made can seem unstable, most of all where that element is among its competing phases.", "r²SCAN can give a metal moments that are too large, or that the real one lacks, and can choose the wrong order."], "caution": "The crystal's structure or ground state is in some doubt; see the notes after the results.", "structure": {"cell": {"a": 4.324, "c": 3.127}, "sites": [["Mg", "1a", 0, 0, 0], ["Hf", "1c", 0.5, 0.5, 0], ["Co", "2e", 0, 0.5, 0.5]], "relaxed_in": "r²SCAN", "starting_structure": "a calculated one from the Alexandria database"}, "values": {"filled_shells": {"Hf 5d": {"electrons_per_atom": 3.4, "centre_eV": -2.31, "lower_mark_eV": -4.1, "upper_mark_eV": -0.7}, "Co 3d": {"electrons_per_atom": 8.0, "centre_eV": -1.74, "lower_mark_eV": -3.1, "upper_mark_eV": -0.7}}, "states_at_the_fermi_level_per_eV_per_atom": 0.26, "mean_states_per_eV_per_atom_in_ranges_from_the_fermi_level": {"−1.5 to 0 eV": 1.47, "−0.3 to 0 eV": 0.36, "0 to 0.3 eV": 0.22, "0 to 1.5 eV": 0.45}, "shares_at_the_fermi_level_percent": {"Co 3d": 34, "Hf 5d": 28, "the rest": 39}, "states_at_the_fermi_level_per_eV_per_atom_of_its_element": {"Hf 5d": 0.29, "Co 3d": 0.18}}, "ground_state": {"method": "r²SCAN", "program": "our DFT code", "energy_above_hull_meV_per_atom": 118, "magnetic_order": "antiferromagnetic"}, "notes_on_the_results": {"notes": ["Within 1.5 eV of the Fermi level the density of states, per eV and atom and averaged over about 0.1 eV, is highest (2.34) at the lower end of that range. Within 1.5 eV of the Fermi level it is lowest (0.21) at +0.10 eV.", "The remaining notes are on the crystal's structure and ground state.", "Another structure of this formula, one built by analogy with a form of MgHfRh₂, in space group Fm-3m, lies 40 meV per atom below the crystal.", "In its magnetic order, a distortion strains the crystal by up to 1.1%, which is averaged out in the structure that is given."]}, "run_times": {"this_property": ["Our DFT code, r²SCAN single point with density of states (8 atoms, 396 k-points, 2,541-point k-mesh for the density of states, spin-polarised): 78 s on 16 vCPUs (Intel Xeon)."]}}